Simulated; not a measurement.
{"formula": "Co2TeSeBr2", "space_group": "Pmm2", "property": "Bader charges", "method": {"name": "r²SCAN+rVV10, with Bader's analysis of the density", "program": "our DFT code", "known_error": "In our tests on over 100 crystals, our DFT code's and VASP's mean charges of an element differed by 0.01 e in the median, and by about 0.3 e at most, in perchlorates, where our DFT code's match a calculation with all the electrons."}, "notes": ["A Bader charge is not an oxidation state: in a salt it's usually smaller, and in an alloy it also counts how the atoms share the space.", "Our own script averages the atoms' charges, and gives any maximum of the density on a bond between two like atoms of a non-metal or metalloid to those atoms.", "Electrons between the atoms, as in an electride, count as an atom's unless the density has a maximum there.", "The values leave out spin–orbit coupling.", "The remaining notes are on the crystal's structure and ground state.", "Without a U, r²SCAN+rVV10 can turn an insulating oxide or halide with moments into a metal.", "r²SCAN+rVV10 can give a metal moments that are too large, or that the real one lacks, and can choose the wrong order."], "structure": {"cell": {"a": 3.538, "b": 4.961, "c": 7.537}, "sites": [["Co", "1a", 0, 0, 0], ["Co", "1d", 0.5, 0.5, 0.2893], ["Te", "1b", 0, 0.5, 0.0629], ["Se", "1c", 0.5, 0, 0.2129], ["Br", "1b", 0, 0.5, 0.5076], ["Br", "1c", 0.5, 0, 0.7836]], "relaxed_in": "r²SCAN+rVV10", "starting_structure": "a calculated one, made by putting other elements into a structure from the Materials Project or the Crystallography Open Database and relaxing it with the learned potential PET-OMat"}, "values": {"mean_charges_e": {"Co": 0.53, "Te": 0.11, "Se": -0.34, "Br": -0.41}, "mean_basin_volumes_Å3": {"Co": 11.0, "Te": 25.5, "Se": 23.4, "Br": 30.7}}, "ground_state": {"method": "r²SCAN+rVV10", "program": "our DFT code", "energy_above_hull_meV_per_atom": 139, "magnetic_order": "antiferromagnetic"}, "run_times": {"this_property": ["Our DFT code, r²SCAN+rVV10 single point with Bader charges (24 atoms, 180 k-points, spin-polarised): 3.7 min on 16 vCPUs (Intel Xeon)."]}}